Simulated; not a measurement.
{"material": "V₂B₃ on AlSb(110)", "family": "metallic compounds on III–V and II–VI semiconductors", "design": {"semiconductor": "AlSb", "face": "(110)", "contact": "V2B3"}, "name": "V₂B₃ on AlSb(110)", "semiconductor": "AlSb", "semiconductor_face": "(110)", "contact": "V2B3", "contact_structure": "relaxed from COD 1510956", "contact_space_group": "Cmcm", "spin": "none, so any magnetic order is left out", "terminating_element": null, "segregated_element": null, "method": "Periodic cells of alternating semiconductor and contact, each with two interfaces and its own orientation of the contact, which takes the strain. The learned potential PET-MAD chose each cell's endings and arrangement. Our DFT code then relaxed all but the semiconductor's middle in r²SCAN (PAW, 480 eV). A barrier joins r²SCAN's Fermi level to the bulk's HSE06 band edges through the electrostatic potential in that middle, with spin–orbit coupling in the valence edge. It and the interface energy are means of the cell's two interfaces. The interface energy is against the bulk semiconductor and the strained contact, whose strain energy is the learned potential's, at the chemical potentials given, which are in the middle of any range that is left free, and against the pure element for any added atoms. That with no reservoir has each cell at the potentials that favour it least, of those that the two crystals allow. A relaxation has settled once its forces are under 0.12 eV/Å and the next step promises under 0.03 eV, or once they are under 0.35 eV/Å and two steps have gained under 0.03 eV.", "check_against_measurements": {"summary": "This method failed its comparison with measurements on such contacts. Against 47 published barriers of cleanly laid contacts on III–V crystals, nearly all pure metals and two on an antimony-covered face, it was 0.30 eV off (root mean square), and 0.19 eV too low on average. The difference between two contacts on one crystal was 0.22 eV off, which is worse than the 0.17 eV of predicting none, though the difference between two semiconductors under one metal did beat that. These compounds, the ordered alloys and interface energies are unchecked. So these values are this method's, and aren't known to be a real contact's.", "properties": {}}, "notes": ["with one cell, the barrier is that of the arrangement found, and another search could give a different one", "every interface is clean and at 0 K; the search lets the outer 3 to 4 Å of each crystal mix, which for a reactive metal can take up most or all of the contact, as that may be only 11 Å thick", "the search is short and can miss the lowest arrangement, and the barriers have no image lowering or band bending", "the k-mesh is shifted to leave out the zone's centre, so states at a band's very edge aren't sampled; a negative barrier means that the Fermi level lies in the band, and its size is rough", "VASP supplied the band edges' small steps from the k-mesh to the true extrema, and the spin–orbit shift"], "electron_barrier_eV": 0.91, "hole_barrier_eV": 0.66, "hse06_band_gap_eV": 1.57, "interface_energy_J_per_m2": 1.43, "interface_energy_with_no_reservoir_J_per_m2": 2.18, "values_are": "means over the cells", "cells_without_a_result": 0, "barrier_standard_error_eV": 0.14, "barrier_standard_error_is": "from the 0.14 eV by which such a contact's cells usually scatter", "chemical_potentials_against_the_elements_eV": {"Al": -0.27, "Sb": -0.27, "V": -1.06, "B": -0.71}, "cells": [{"contact_face": "(010)", "contact_strains_percent": [2.2, -1.9], "area_angstrom2": 54.0, "formula": "Al29B48Sb26V36", "electron_barrier_eV": 0.91, "hole_barrier_eV": 0.66, "interface_energy_J_per_m2": 1.43, "k_mesh": [4, 4, 1], "largest_force_eV_per_angstrom": 0.085, "relaxation_settled": true, "thickest_mixed_layer_angstrom": 0.0, "contact_atoms": 84, "contact_atoms_over_3.6_angstrom_from_the_semiconductors": 53, "structure_from_the_learned_potential": {"lattice_angstrom": [[0.0, 6.18, 0.0], [-8.74, 0.0, 0.0], [0.574, 1.593, 41.852]], "species": ["V", "V", "V", "V", "V", "V", "B", "B", "B", "B", "B", "B", "B", "B", "B", "B", "B", "B", "V", "V", "V", "V", "V", "V", "Al", "Al", "Al", "Al", "Sb", "Sb", "Al", "Sb", "Sb", "Al", "Sb", "Al", "Al", "Sb", "Al", "Al", "Sb", "Sb", "Al", "Al", "Sb", "Sb", "Al", "Al", "Sb", "Sb", "Al", "Al", "Sb", "Sb", "Al", "Al", "Sb", "Sb", "Al", "Al", "Sb", "Sb", "Al", "Al", "Sb", "Sb", "Sb", "Al", "Sb", "Al", "Al", "Al", "Sb", "Sb", "Sb", "Sb", "Al", "Al", "Al", "V", "V", "V", "V", "V", "V", "B", "B", "B", "B", "B", "B", "B", "B", "B", "B", "B", "B", "V", "V", "V", "V", "V", "V", "B", "B", "B", "B", "B", "B", "B", "B", "B", "B", "B", "B", "V", "V", "V", "V", "V", "V", "V", "V", "V", "V", "V", "V", "B", "B", "B", "B", "B", "B", "B", "B", "B", "B", "B", "B"], "cartesian_positions_angstrom": [[-5.888, 0.412, -16.518], [-5.889, 3.503, -16.518], [-2.97, 0.414, -16.516], [-2.969, 3.502, -16.516], [-0.056, 3.502, -16.509], [-0.056, 0.413, -16.508], [-4.417, 1.958, -15.655], [-7.347, 1.955, -15.645], [-4.435, 5.049, -15.644], [-1.52, 1.954, -15.637], [-1.508, 5.05, -15.636], [-7.342, 5.047, -15.618], [-5.882, 1.961, -14.797], [-0.06, 1.952, -14.759], [-2.976, 5.047, -14.744], [-5.886, 5.048, -14.718], [-2.969, 1.963, -14.711], [-0.052, 5.054, -14.707], [-4.438, 3.496, -14.079], [-4.431, 0.424, -14.074], [-1.508, 3.509, -14.063], [-1.531, 0.405, -14.047], [-7.337, 3.475, -14.022], [-7.315, 0.434, -14.017], [-3.014, 5.047, -12.446], [-5.829, 5.04, -12.424], [-0.057, 5.073, -12.378], [-2.985, 1.993, -12.354], [-0.216, 1.912, -12.085], [-5.816, 1.948, -12.093], [-2.267, 2.948, -9.956], [-4.346, 4.796, -9.874], [-0.039, 4.549, -9.744], [-6.474, 3.149, -9.676], [-2.192, 1.562, -7.663], [-0.032, 6.19, -7.648], [-4.343, 0.029, -7.614], [-6.546, 1.497, -7.613], [-2.185, 3.09, -5.463], [-6.555, 3.09, -5.463], [-4.37, 4.635, -5.463], [0.0, 4.635, -5.463], [0.0, 0.0, -3.278], [-4.37, 0.0, -3.278], [-2.185, 1.545, -3.278], [-6.555, 1.545, -3.278], [-6.555, 3.09, -1.092], [-2.185, 3.09, -1.092], [0.0, 4.635, -1.092], [-4.37, 4.635, -1.092], [-4.37, 0.0, 1.092], [0.0, 0.0, 1.092], [-6.555, 1.545, 1.092], [-2.185, 1.545, 1.092], [-2.185, 3.09, 3.278], [-6.555, 3.09, 3.278], [-4.37, 4.635, 3.278], [0.0, 4.635, 3.278], [0.0, 0.0, 5.463], [-4.37, 0.0, 5.463], [-2.185, 1.545, 5.463], [-6.555, 1.545, 5.463], [-2.202, 3.117, 7.62], [-6.551, 3.081, 7.64], [0.008, 4.623, 7.654], [-4.388, 4.649, 7.667], [-2.201, 1.506, 9.763], [-0.013, 0.028, 9.799], [-6.57, 1.551, 9.846], [-4.388, 6.181, 9.864], [-2.135, 3.065, 11.878], [-6.62, 3.204, 11.936], [-0.077, 4.751, 12.027], [-4.335, 4.602, 12.036], [-1.111, 1.971, 14.302], [-6.637, 1.974, 14.35], [-0.923, 5.089, 14.652], [-3.859, 5.111, 14.667], [-3.877, 2.041, 14.763], [-8.212, 0.509, 16.287], [-8.218, 3.495, 16.298], [-2.389, 0.462, 16.305], [-2.385, 3.549, 16.324], [-5.332, 0.462, 16.329], [-5.332, 3.547, 16.36], [-6.777, 5.096, 16.941], [-0.925, 5.096, 16.96], [-3.858, 2.002, 16.992], [-3.86, 5.095, 16.991], [-0.941, 2.003, 17.05], [-6.766, 2.005, 17.067], [-8.219, 5.094, 17.872], [-2.389, 5.098, 17.888], [-5.326, 5.1, 17.898], [-2.405, 2.002, 17.908], [-5.303, 2.0, 17.916], [-8.227, 2.003, 17.918], [-3.856, 0.458, 18.77], [-0.936, 0.457, 18.772], [-3.855, 3.551, 18.773], [-0.936, 3.552, 18.774], [-6.772, 0.458, 18.782], [-6.771, 3.551, 18.786], [-8.224, 5.095, 19.624], [-8.226, 2.004, 19.65], [-2.396, 5.096, 19.628], [-2.4, 2.003, 19.639], [-5.315, 5.096, 19.633], [-5.308, 2.003, 19.646], [-0.939, 5.097, 20.573], [-0.943, 2.006, 20.581], [-3.854, 5.097, 20.572], [-3.853, 2.006, 20.583], [-6.77, 5.097, 20.578], [-6.767, 2.006, 20.583], [-8.225, 3.553, 21.229], [-8.224, 0.458, 21.23], [-2.396, 3.553, 21.226], [-2.396, 0.458, 21.229], [-5.31, 3.553, 21.23], [-5.31, 0.459, 21.231], [-0.94, 5.097, 22.885], [-0.94, 2.005, 22.886], [-3.854, 5.098, 22.883], [-3.854, 2.005, 22.884], [-6.769, 5.098, 22.886], [-6.768, 2.005, 22.887], [-8.226, 3.551, 23.536], [-8.223, 0.461, 23.54], [-2.396, 3.551, 23.53], [-2.397, 0.461, 23.538], [-5.311, 3.551, 23.534], [-5.313, 0.461, 23.538], [-0.943, 3.55, 24.478], [-0.939, 0.461, 24.481], [-3.85, 3.551, 24.47], [-3.856, 0.461, 24.477], [-6.77, 3.551, 24.472], [-6.769, 0.46, 24.488]]}, "structure_relaxed_in_r2scan": {"lattice_angstrom": [[0.0, 6.18, 0.0], [-8.74, 0.0, 0.0], [0.553, 1.595, 41.864]], "species": ["V", "V", "V", "V", "V", "V", "B", "B", "B", "B", "B", "B", "B", "B", "B", "B", "B", "B", "V", "V", "V", "V", "V", "V", "Al", "Al", "Al", "Al", "Sb", "Sb", "Al", "Sb", "Sb", "Al", "Sb", "Al", "Al", "Sb", "Al", "Al", "Sb", "Sb", "Al", "Al", "Sb", "Sb", "Al", "Al", "Sb", "Sb", "Al", "Al", "Sb", "Sb", "Al", "Al", "Sb", "Sb", "Al", "Al", "Sb", "Sb", "Al", "Al", "Sb", "Sb", "Sb", "Al", "Sb", "Al", "Al", "Al", "Sb", "Sb", "Sb", "Sb", "Al", "Al", "Al", "V", "V", "V", "V", "V", "V", "B", "B", "B", "B", "B", "B", "B", "B", "B", "B", "B", "B", "V", "V", "V", "V", "V", "V", "B", "B", "B", "B", "B", "B", "B", "B", "B", "B", "B", "B", "V", "V", "V", "V", "V", "V", "V", "V", "V", "V", "V", "V", "B", "B", "B", "B", "B", "B", "B", "B", "B", "B", "B", "B"], "cartesian_positions_angstrom": [[-5.866, 0.405, -16.536], [-5.864, 3.505, -16.541], [-2.944, 0.409, -16.529], [-2.945, 3.501, -16.534], [-0.033, 3.502, -16.524], [-0.033, 0.408, -16.521], [-4.394, 1.955, -15.676], [-7.32, 1.956, -15.664], [-4.406, 5.044, -15.66], [-1.493, 1.958, -15.654], [-1.483, 5.041, -15.648], [-7.319, 5.043, -15.636], [-5.857, 1.957, -14.804], [-0.032, 1.952, -14.771], [-2.949, 5.041, -14.747], [-5.86, 5.045, -14.74], [-2.946, 1.962, -14.732], [-0.028, 5.048, -14.712], [-4.411, 3.49, -14.104], [-4.402, 0.425, -14.104], [-1.486, 3.495, -14.061], [-1.508, 0.413, -14.064], [-7.304, 3.476, -14.052], [-7.287, 0.432, -14.052], [-3.0, 5.043, -12.46], [-5.796, 5.05, -12.446], [-0.039, 5.067, -12.384], [-2.944, 1.965, -12.328], [-0.182, 1.86, -12.109], [-5.784, 1.951, -12.146], [-2.361, 2.921, -9.937], [-4.422, 4.814, -9.892], [-0.123, 4.545, -9.745], [-6.548, 3.137, -9.7], [-2.238, 1.56, -7.629], [-0.067, 6.191, -7.65], [-4.393, 0.031, -7.608], [-6.591, 1.511, -7.615], [-2.185, 3.09, -5.463], [-6.555, 3.09, -5.463], [-4.37, 4.635, -5.463], [0.0, 4.635, -5.463], [0.0, 0.0, -3.278], [-4.37, 0.0, -3.278], [-2.185, 1.545, -3.278], [-6.555, 1.545, -3.278], [-6.555, 3.09, -1.092], [-2.185, 3.09, -1.092], [0.0, 4.635, -1.092], [-4.37, 4.635, -1.092], [-4.37, 0.0, 1.092], [0.0, 0.0, 1.092], [-6.555, 1.545, 1.092], [-2.185, 1.545, 1.092], [-2.185, 3.09, 3.278], [-6.555, 3.09, 3.278], [-4.37, 4.635, 3.278], [0.0, 4.635, 3.278], [0.0, 0.0, 5.463], [-4.37, 0.0, 5.463], [-2.185, 1.545, 5.463], [-6.555, 1.545, 5.463], [-2.204, 3.112, 7.631], [-6.561, 3.078, 7.649], [0.001, 4.629, 7.648], [-4.397, 4.646, 7.656], [-2.215, 1.506, 9.766], [-0.023, 0.022, 9.811], [-6.582, 1.563, 9.856], [-4.402, 6.178, 9.856], [-2.164, 3.077, 11.877], [-6.631, 3.197, 11.978], [-0.095, 4.752, 12.04], [-4.356, 4.622, 12.037], [-1.159, 1.978, 14.314], [-6.632, 1.993, 14.422], [-0.91, 5.113, 14.66], [-3.896, 5.126, 14.677], [-3.868, 2.031, 14.749], [-8.201, 0.475, 16.305], [-8.214, 3.528, 16.293], [-2.385, 0.466, 16.326], [-2.38, 3.55, 16.334], [-5.313, 0.453, 16.344], [-5.313, 3.561, 16.351], [-6.766, 5.096, 16.956], [-0.922, 5.099, 16.972], [-3.852, 2.006, 16.999], [-3.849, 5.097, 17.001], [-0.931, 2.002, 17.03], [-6.761, 2.007, 17.037], [-8.212, 5.093, 17.879], [-2.384, 5.098, 17.899], [-5.314, 5.099, 17.909], [-2.391, 2.006, 17.91], [-5.304, 2.004, 17.907], [-8.219, 2.003, 17.9], [-3.852, 0.461, 18.783], [-0.933, 0.456, 18.78], [-3.854, 3.551, 18.783], [-0.933, 3.555, 18.782], [-6.768, 0.453, 18.789], [-6.766, 3.559, 18.787], [-8.22, 5.096, 19.628], [-8.22, 2.006, 19.637], [-2.391, 5.095, 19.634], [-2.393, 2.007, 19.638], [-5.307, 5.096, 19.639], [-5.307, 2.006, 19.636], [-0.936, 5.096, 20.58], [-0.937, 2.007, 20.58], [-3.849, 5.096, 20.58], [-3.85, 2.006, 20.584], [-6.766, 5.096, 20.582], [-6.764, 2.007, 20.581], [-8.222, 3.552, 21.234], [-8.221, 0.46, 21.234], [-2.392, 3.552, 21.234], [-2.392, 0.459, 21.232], [-5.307, 3.552, 21.235], [-5.307, 0.46, 21.233], [-0.934, 5.096, 22.884], [-0.935, 2.004, 22.882], [-3.852, 5.098, 22.88], [-3.851, 2.004, 22.879], [-6.766, 5.098, 22.881], [-6.767, 2.003, 22.883], [-8.222, 3.55, 23.536], [-8.22, 0.461, 23.539], [-2.392, 3.55, 23.53], [-2.392, 0.461, 23.534], [-5.308, 3.55, 23.532], [-5.31, 0.461, 23.533], [-0.938, 3.551, 24.482], [-0.936, 0.461, 24.486], [-3.848, 3.55, 24.472], [-3.851, 0.461, 24.476], [-6.765, 3.551, 24.475], [-6.766, 0.46, 24.487]]}}], "notes_on_the_results": {"notes": ["the search could add or remove atoms at the chemical potentials given, as if from a reservoir, and the interface energy includes what that gained; had the two crystals been their only source, with pure elements left over, the same cells would give 2.18 J/m², or less if those elements reacted in turn"]}, "run_times": ["structure search with the learned potential PET-MAD, 2 runs (136 to 139 atoms): 701 to 1,480 s each on 16 vCPUs (AMD EPYC, Intel Xeon).", "r²SCAN relaxation in our DFT code (139 atoms): 96 s on 16 vCPUs (Intel Xeon).", "r²SCAN single point in our DFT code (139 atoms): 428 s on 16 vCPUs (AMD EPYC)."]}